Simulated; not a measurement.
{"formula": "Sc2Te3", "space_group": "R-3m", "property": "effective masses", "method": {"name": "r²SCAN+rVV10 without spin–orbit coupling or phonons, as the bare bands' conductivity masses, averaged over each edge's carriers at 300 K", "program": "The DFT code and BoltzTraP2 26.3.1", "known_error": "In our tests against HSE06 with spin–orbit coupling, r²SCAN's mean masses were 8% off for the electrons of 12 semiconductors and 13% off for the holes of nine, which were mostly too light."}, "notes": ["A carrier's mass is the harmonic mean over directions.", "The distance to the next band is the least at one k-point, among the states within 0.1 eV of the edge.", "Spin–orbit coupling on its heavy atoms can change the masses markedly.", "Spin–orbit coupling splits a degenerate valence top, and can make the holes' density-of-states mass lighter.", "Coordinates of k are in the reciprocal axes of the conventional cell.", "The remaining notes are on the crystal's structure and ground state.", "Without spin–orbit coupling, a narrow gap in r²SCAN+rVV10 of a compound of Sb, Te, Hg or Tl can be too wide as well as too narrow.", "With spin–orbit coupling a gap in r²SCAN+rVV10 is usually too narrow, so it needn't be nearer the real one than the gap without."], "structure": {"cell": {"a": 4.123, "c": 30.527}, "sites": [["Sc", "6c", 0, 0, 0.3956], ["Te", "3a", 0, 0, 0], ["Te", "6c", 0, 0, 0.2209]], "relaxed_in": "r²SCAN+rVV10", "starting_structure": "a calculated one from the Alexandria database"}, "values": {"electron_mass_mₑ": 0.52, "electron_masses_by_direction_mₑ": {"in the ab plane": 0.46, "along c": 0.68}, "electron_density_of_states_mass_mₑ": 1.6, "effective_density_of_conduction_states_at_300_K_per_cm3": 5.1e+19, "conduction_bottom_at": "zone-boundary point k = (0.5, 0, 0.5)", "distance_to_the_next_conduction_band_eV": 0.7, "hole_mass_mₑ": 0.46, "hole_masses_by_direction_mₑ": {"in the ab plane": 0.5, "along c": 0.39}, "hole_density_of_states_mass_mₑ": 1.4, "effective_density_of_valence_states_at_300_K_per_cm3": 4.2e+19, "valence_top_at": "Γ", "distance_to_the_next_valence_band_eV": 0.0}, "ground_state": {"method": "r²SCAN+rVV10", "program": "dft", "energy_above_hull_meV_per_atom": 58, "magnetic_order": "none"}, "notes_on_the_results": {"notes": ["Two bands meet at the valence top, to within 5 meV.", "The remaining notes are on the crystal's structure and ground state.", "The crystal lies 58 meV per atom above another structure of this formula, a measured one (COD 9008008) in space group Fddd."]}, "run_times": {"this_property": ["r²SCAN+rVV10 single point with band energies (5 atoms, 169 k-points, bands at 49 k-points): 10 s on 4 vCPUs (AMD EPYC).", "r²SCAN+rVV10 single point with band energies, 5 runs (5 atoms, 169 k-points): from 7 s (bands at 251 k-points) to 10 s (bands at 320 k-points) on 16 vCPUs (AMD EPYC), summing to 42 s.", "BoltzTraP2, band interpolation and Boltzmann transport (5 atoms, 4 bands, 717 irreducible k-points): 32 s on 4 vCPUs (AMD EPYC).", "Together these used 14 vCPU-minutes."]}}